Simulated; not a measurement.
{"formula": "K3SmGa3B12S12I", "space_group": "P6_322", "property": "the band gap in the modified Becke–Johnson potential, a semilocal stand-in for a hybrid", "method": {"name": "the mBJ potential, starting from the crystal as relaxed in r²SCAN", "program": "VASP 6.6.1", "run_in": "mBJ", "in_general": "Tran and Blaha's potential (2009) is made for gaps. It is self-consistent on the ground state's structure and magnetic order, without spin–orbit coupling. In our tests against measured gaps, it erred by 0.2 eV without bias for 29 common s–p semiconductors, where r²SCAN was 0.55 too low. mBJ averaged 0.7 too low for wide-gap insulators, 0.4 for empty d shells and 1.3 for copper(I). Open d shells can be far off. VASP gives the potential and its levels, and our own scripts find the band edges.", "caveats": ["The authors of mBJ fitted its two parameters to the measured band gaps of 23 solids, and this crystal may have been among them.", "Our PAW files hold the 4f electrons of Sm in the core, as those of a trivalent ion, so its 4f moments and levels are left out unless a method treats that shell by name."]}, "values": {"band_gap_in_mBJ_in_eV": 3.3, "excess_of_the_least_direct_gap_over_the_band_gap_in_mBJ_in_eV": 0}, "structure": {"cell": {"a": 12.94, "c": 9.311}, "sites": [["K", "6g", 0.782, 0, 0], ["Sm", "2c", "1/3", "2/3", 0.25], ["Ga", "6g", 0.4601, 0, 0], ["B", "12i", 0.2047, 0.5365, 0.7842], ["B", "12i", 0.2527, 0.5889, 0.6064], ["S", "12i", 0.0671, 0.3936, 0.8212], ["S", "12i", 0.1589, 0.5072, 0.447], ["I", "2b", 0, 0, 0.25]], "relaxed_in": "r²SCAN", "starting_structure": "a measured one from the Crystallography Open Database"}, "notes_on_the_results": {"notes": ["Band gap in mBJ, by VASP, on the structure that r²SCAN gave: 3.30 eV, direct, at Γ.", "The potential's strength c, which follows from the cell's mean of |∇ρ|/ρ, is 1.29. Becke and Johnson's own potential has c = 1.", "Band gap in r²SCAN itself, by our DFT code in the ground state: 2.78 eV, direct, at Γ."]}, "run_times": {"this_calculation": ["VASP, mBJ ground state and band-edge search (64 atoms, 12 k-points): 2.2 h on 16 vCPUs (AMD EPYC)."]}}